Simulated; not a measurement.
{"formula": "Sc4PtGeO", "space_group": "Cmcm", "property": "optical response and colour of a metal", "method": {"name": "r²SCAN", "program": "dft", "known_error": "In our tests on 21 metals, its reflectance near 633 nm missed the measured one by 4 percentage points in the median, but by 19 to 28 in copper, TiN and AuAl₂, and in an earlier test by 38 in VN."}, "notes": ["The spectrum is that of independent particles, without local fields or spin–orbit coupling. The free electrons' damping isn't calculated, but taken as 0.1 eV. The transitions between bands are smeared by 0.1 eV, and their lifetimes, which would smooth peaks and dips, are left out.", "A reflectance is a flat surface's at normal incidence, and the colour is that of its mirror reflection in daylight. They and ε are means over polarisations. The film is free-standing and has that mean ε, and the sunlight is AM1.5G. The sphere is far smaller than the wavelength, and a value for a range is a mean over photon energy.", "The lowest plasmon is taken as the first energy at which ε₁ rises through zero with an ε₂ under 2, or under 5 if that zero is sharp. The strongest peak of energy loss can lie far higher. Over 8 eV ε₁ often grazes zero, so the plasmon can be many eV wide, and another zero could have counted. Its energy hasn't been tested against measurement."], "values": {"unscreened_plasma_energy_of_free_electrons_eV": 1.28, "least_unscreened_plasma_energy_over_polarisations_eV": 0.73, "polarisation_of_plasmon_and_onset": "along c", "lowest_plasmon_eV": 9.46, "interband_onset_eV": null, "reflectance_percent": {"450 nm": 42, "550 nm": 47, "633 nm": 47, "650 nm": 47}, "permittivity_at_633_nm": {"ε1": 5.2, "ε2": 17}, "interband_ε2": {"0.5 eV": 23, "0.75 eV": 38, "1 eV": 29, "1.25 eV": 22, "1.5 eV": 16, "2 eV": 17, "3 eV": 11, "5 eV": 9.8}, "colour_CIELAB": {"L*": 74, "a*": -2, "b*": 4, "C*": 5}, "sunlight_absorbed_by_an_opaque_piece_percent": 51, "daylight_through_a_10_nm_film_percent": 28, "width_of_hyperbolic_range_eV": 0.0, "absorption_of_a_small_sphere_in_water_um2_per_um3": {"400 to 700 nm": 16, "700 to 1350 nm": 6.0}, "mean_interband_ε2_from_800_to_2500_nm": 27}, "structure": {"cell": {"a": 6.023, "b": 13.904, "c": 5.982}, "sites": [["Sc", "4c", 0, 0.0675, 0.25], ["Sc", "4c", 0, 0.4199, 0.25], ["Sc", "8d", 0.25, 0.25, 0], ["Pt", "4c", 0, 0.8831, 0.25], ["Ge", "4c", 0, 0.6155, 0.25], ["O", "4c", 0, 0.2542, 0.25]], "relaxed_in": "r²SCAN", "starting_structure": "a calculated one from the Alexandria database"}, "ground_state": {"method": "r²SCAN", "program": "dft", "energy_above_hull_meV_per_atom": 84, "magnetic_order": "none"}, "notes_on_the_results": {"notes": ["The free electrons' plasma energy is 1.28 eV (1.4 along a, 0.7 along b and 1.5 along c). The plasmon is given for light polarised along c, where the crystal conducts best. That polarisation's ε₁ first rises through zero at 0.40 eV, but with an ε₂ of 27 that is too damped to count as a plasmon. The lowest zero that is sharp, or has little loss, is the plasmon at 9.46 eV.", "Up to 8 eV, the mean ε₂ of the transitions between bands has a local peak of 38 at 0.8 eV. For light polarised along c, the ε₂ of the transitions between bands is already over 1 at 0.3 eV, the lowest energy that is looked at, so no onset is given. A clear window, in which it stays under 1 just above the plasmon, is looked for only where the plasmon lies under 5 eV.", "At 633 nm, depending on the polarisation, it reflects 42% along a, 49% along b and 49% along c, a contrast of 7 points.", "The absorption of a small sphere of it in water has no strong, clear peak between 0.5 and 5 eV, but rises to 52 μm² per μm³ by 5 eV. The sphere's plasmon needs ε₁ near −3.5 and a small ε₂.", "From 4.55 eV to 4.95 eV, ε₁ is negative for one polarisation and positive for another, and that is the widest of several such stretches. But to count as hyperbolic it has to be larger in size than ε₂ in both, and no such range is 0.05 eV wide. Within that stretch it comes nearest at 4.84 eV, where ε is −1.3 + 9.1i along a, −0.92 + 9.7i along b and 1.5 + 9.7i along c."]}, "run_times": {"this_property": ["r²SCAN single point with independent-particle optics (14 atoms, 256 k-points, 207 bands, k·p interpolation between the k-points): 5.5 min on 4 vCPUs (Intel Xeon)."]}}